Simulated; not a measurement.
{"formula": "ScI2", "space_group": "P6_3mc", "property": "relaxed structure and formation energy", "method": {"name": "r²SCAN+rVV10", "program": "our DFT code", "known_error": "On layered crystals in our tests, it missed measured formation enthalpies by 0.08 eV per atom and volumes by 1.9% on average. Its competing phases and elements may have used any of our builds. Put on one zero, their energies agreed within 0.13 meV per atom in nine of ten, but about one magnetic run in fifty ended in another state."}, "notes": ["A learned potential took the relaxation's first steps, and DFT finished it. No distortion of lower symmetry was looked for, except any that an order of spins or orbitals brings, so the crystal may be unstable against one.", "The values with spin–orbit coupling rest on a further run, with no atom moved and the spins started along c. All the others leave it out. In our tests on six compounds, our DFT code and VASP differed by 0.01 eV per atom on average in the coupling's effect on the formation energy.", "The hull is built from a list of measured and predicted phases of these elements, in the same method. Most of those were relaxed by a learned potential and then loosely by DFT, which in a few left the potential's cell as it was.", "In our tests the cohesive energies of 22 transition metals missed by 0.4 eV per atom on average, and a compound carries its elements' errors in proportion.", "The states at the Fermi level are averaged over about 0.1 eV.", "A label such as I1 counts that element's sites, in the structure's order.", "The formation energy is relative to hcp Sc (ferromagnetic in r²SCAN+rVV10, unlike the real metal; the moments lower that metal by about 40 meV per Sc atom) and solid I₂.", "Without a U, r²SCAN+rVV10 can turn an insulating oxide or halide with moments into a metal.", "r²SCAN+rVV10 can give a metal moments that are too large, or that the real one lacks, and can choose the wrong order."], "values": {"formation_energy_eV_per_atom": -1.284, "energy_above_hull_meV_per_atom": 25, "cohesive_energy_eV_per_atom": 3.66, "band_gap_eV": 0.0, "states_at_fermi_level_per_eV_per_atom": 0.77, "unenhanced_sommerfeld_coefficient_mJ_per_K2_per_mol_of_atoms": 1.82, "density_g_per_cm3": 5.0, "volume_Å3_per_atom": 33.06, "magnetic_order": "ferromagnetic", "kind_of_order_is_decided_in_this_method": true, "net_moment_μB_per_formula_unit": 0.47, "formation_energy_with_spin_orbit_eV_per_atom": -1.265, "band_gap_with_spin_orbit_eV": 0.0, "dimensions_of_bonding": 2, "is_polar": true, "nearest_neighbours_Å": {"Sc–I": 2.94}, "neighbours": {"Sc": "6 I at 2.94 Å [ScI₆ octahedron, angles 86 to 94°]", "I1": "3 Sc at 2.94 Å", "I2": "3 Sc at 2.94 Å"}, "lowest_mixture_of_other_formulas": [{"formula": "Sc12I25", "space_group": "P-1", "share_of_atoms": 0.987, "formation_energy_eV_per_atom": -1.326, "structure_is_from": "the Materials Project"}, {"formula": "Sc", "share_of_atoms": 0.013}], "energy_above_that_mixture_meV_per_atom": 25}, "structure": {"cell": {"a": 4.02, "c": 14.173}, "sites": [["Sc", "2b", "1/3", "2/3", 0], ["I", "2a", 0, 0, 0.1271], ["I", "2b", "1/3", "2/3", 0.373]], "relaxed_in": "r²SCAN+rVV10", "before_relaxation": {"source": "a calculated one from the Alexandria database", "space_group": "P6_3mc", "cell": {"a": 4.041, "c": 15.461}, "sites": [["Sc", "2b", "1/3", "2/3", 0], ["I", "2a", 0, 0, 0.1171], ["I", "2b", "1/3", "2/3", 0.3829]]}}, "notes_on_the_results": {"notes": ["Through its 6 I, Sc shares edges with 6 Sc.", "The strongest bonds, judged by their lengths, form layers, and the shortest contact between those is I–I at 4.19 Å.", "Learned potentials relaxed some other structures of this formula and put them higher, and DFT didn't calculate them. The nearest is in space group P4_2/mnm, and is estimated to lie about 100 meV per atom higher.", "The relaxed crystal is itself among the listed phases, one from Alexandria.", "Its states at the Fermi level have no value with spin–orbit coupling, since the ground state and the further runs with it and without it don't all have the same net moment, which may or may not be the coupling's doing."]}, "run_times": {"relaxation_and_ground_state": ["The learned potential PET-MAD, first guess at the structure, which DFT may not use (6 atoms): 15 s on 4 vCPUs (AMD EPYC).", "Our DFT code, r²SCAN+rVV10 single point, 7 runs: from 12 s (6 atoms, 98 k-points, light settings) to 30 s (12 atoms, 49 k-points, spin-polarised, light settings) on 4 vCPUs (Intel Xeon), summing to 2.3 min.", "Our DFT code, r²SCAN+rVV10 single point, 2 runs (12 atoms, 64 k-points, spin-polarised, light settings): 15 to 18 s each on 16 vCPUs (Intel Xeon).", "Our DFT code, r²SCAN+rVV10 relaxation, 4 runs (6 atoms): from 9 s (576 k-points, 4 steps) to 21 s (576 k-points, spin-polarised, 6 steps) on 16 vCPUs, summing to 61 s.", "Our DFT code, r²SCAN+rVV10 relaxation (6 atoms, 243 k-points, 4 steps): 30 s on 4 vCPUs (Intel Xeon).", "Our DFT code, r²SCAN+rVV10 single point with band energies (6 atoms, 576 k-points, bands at 108 k-points, spin-polarised): 15 s on 16 vCPUs (AMD EPYC).", "Our DFT code, r²SCAN+rVV10 single point with density of states (6 atoms, 98 k-points, 784-point k-mesh for the density of states, spin-polarised): 15 s on 16 vCPUs (Intel Xeon).", "Our DFT code, r²SCAN+rVV10+SOC single point with density of states (6 atoms, 98 k-points, 784-point k-mesh for the density of states): 22 s on 16 vCPUs (Intel Xeon).", "Together these used 51 vCPU-minutes."]}}